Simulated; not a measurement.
{"formula": "CoWTeO6", "space_group": "P2_12_12", "property": "altermagnetism and spin splitting", "method": {"name": "r²SCAN+U+rVV10 (U = 2.3 eV on Co and 3 eV on W)", "program": "dft", "known_error": "Its classing of a given order agreed with a second analysis for all 137 antiferromagnets in our tests, and r²SCAN overstated the largest splitting by 40% in the one metal that we set against photoemission (Yang et al., arXiv:2405.12575)."}, "notes": ["These values belong to the calculated collinear order, which may well not be the real one, and another order would have others.", "In the calculated order, spins are opposed in all of the Co–Co pairs at 3.66 Å and in none at 5.07 Å. The real crystal's pattern can be another.", "The remaining notes are on the crystal's structure and ground state.", "In our tests on oxides, the gap in r²SCAN with a U missed measured ones by 0.5 eV on average, and was about as often too wide as too narrow.", "r²SCAN+U+rVV10 can choose the wrong magnetic order, or give one to a crystal that really has none."], "caution": "Some of these results are doubtful; see the notes after them.", "values": {"is_altermagnet": true, "largest_spin_moment_within_a_sphere_μB": 2.62, "wave_type": "d", "mean_splitting_in_the_top_1_eV_of_filled_states_eV": 0.026, "mean_splitting_in_the_bottom_1_eV_of_empty_states_eV": 0.032, "largest_splitting_in_those_filled_states_eV": 0.145, "is_clearly_below_other_sorts_of_order": false, "best_other_order_less_best_altermagnet_meV_per_magnetic_atom": 0.0}, "structure": {"cell": {"a": 5.071, "b": 5.213, "c": 8.72}, "sites": [["Co", "2a", 0, 0, 0.0214], ["W", "2b", 0, 0.5, 0.6922], ["Te", "2b", 0, 0.5, 0.2528], ["O", "4c", 0.1613, 0.2894, 0.571], ["O", "4c", 0.2192, 0.6838, 0.1114], ["O", "4c", 0.2464, 0.1883, 0.2025]], "relaxed_in": "r²SCAN+U+rVV10 (U = 2.3 eV on Co and 3 eV on W)", "starting_structure": "a calculated one from the Open Quantum Materials Database"}, "ground_state": {"method": "r²SCAN+U+rVV10", "program": "dft", "energy_above_hull_meV_per_atom": 57, "magnetic_order": "antiferromagnetic"}, "notes_on_the_results": {"notes": ["It is an altermagnet, of d-wave type. No translation or inversion takes one spin's atoms to the other's, but a twofold screw rotation does. So the two spins' bands are split, with a sign that changes across two surfaces through Γ. Of the orders that were searched, the best that isn't an altermagnet lies within 0.5 meV per Co of it, which is too close to rank. That compares the best order of each sort on the structure and k-points of the search's rougher runs, and so leaves out what each gains by relaxing. The two oppose about the same shares of the near pairs of spins, so a list of orders by those shares may show them as one. An order that alternates from cell to cell is no altermagnet. For each of the 7 distinct ways to double the cell, the one that is most like this order was also run, with no atom moved from this order's own relaxed structure. The lowest of those, which alternates across the (001) planes, lies within 0.5 meV per Co of it, which is too close to rank. The energy that is given for the best other order counts the lowest of the doubled cells too.", "The splittings leave out spin–orbit coupling, and are between each band and the same band of the other spin at its k-point. A mean splitting is over a mesh of 1,009 k-points that is skewed to keep off the planes where symmetry allows no splitting. The largest splitting found in the top 1 eV of the filled states is 0.14 eV, between −0.64 and −0.50 eV from the valence top, at a point near k = (0.22, 0.13, 0.32). Bands are paired in order of energy, which understates a splitting where they cross. Here k is in the reciprocal axes of the conventional cell."]}, "run_times": {"this_property": ["r²SCAN+U+rVV10 single point with band energies, 2 runs (18 atoms, 150 k-points, bands at 252 k-points, spin-polarised): 70 to 75 s each on 16 vCPUs (AMD EPYC).", "r²SCAN+U+rVV10 single point, 8 runs (spin-polarised): from 23 s (36 atoms, 64 k-points) to 41 s (36 atoms, 4×4×4 k-mesh) on 16 vCPUs, summing to 4.4 min.", "Together these used 1.8 vCPU-hours."]}}